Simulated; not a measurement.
{"kind": "the pinning of a ferroelectric domain wall by a point defect", "material": "Hf₀.₅Zr₀.₅O₂ (ordered, in planes that alternate along c)", "phase": "the polar orthorhombic phase (Pca2₁), with its long axis a, its polar and spacer layers of oxygen stacked along b, and its polar axis c. Its non-polar parent is taken as the cubic fluorite", "condition": "on its own relaxed lattice", "wall": "180° wall on (010), with the tetragonal pattern reversed and the polar layers in register, which is locally Pbca", "domains": "B is A under the operation (a,b,−c) about a cation's site of the cubic fluorite. The tetragonal pattern is the oxygen columns' alternating shift along a.", "route": "As the wall moves, the threefold oxygens pass through the cations' plane, into the next tetrahedron along c. A layer that is half switched shears towards the monoclinic phase, and isn't counted as a form of this wall.", "defect": "Sr in place of Hf paired with a vacancy of O, neutral", "site": "at (0, 0, 0) and (0.25, −0.25, −0.25) of the non-polar parent's cell. The oxygen's site has 3 cation neighbours in A and 3 in B", "method": "Plane-wave PAW DFT at 0 K, with no applied field and no zero-point energy, in our DFT code, whose builds are named with the runs below. The main method is r²SCAN+rVV10, on whose forces the structures were relaxed. The periodic cell has 168 sites and two walls, and is 35 Å long. Its vectors are held at the clean cell's, midway through a step. The defect repeats every 7.3 Å along the wall, one to 53 Å², and every energy is for that area. One wall was put at 4 places, 5.0 Å apart. At each, the defect began on its own site, wherever the switching had carried that, and its diffusion wasn't searched. Deep in a domain the defect lies 12.0 Å or more from either wall. Each time DFT relaxed it, the learned potential PET-MAD then relaxed 11 shaken copies, and DFT tried the lowest other forms that it found, and those from the wall's other places, if any. PET-MAD also relaxed up to 23 starts each time with one nearby oxygen moved by about 1 Å. DFT tried up to three low forms from those, and any like forms from the other places, short of a hop, which lowered 3 of the 6 structures, by up to 0.67 eV. Switching carries one part of the defect along, and a wall that leaves it behind wasn't calculated. A wall's stated distance leaves out any slide or lean of under a fifth of a step. At its lowest place, the host's moves and any empty site count from a clean cell whose wall lies only about there, which can shift them by 0.1 Å or more. A climbing elastic band joins each place to the next. It began on the clean wall's path, and on another too where PET-MAD found a lower one from other orders of the moving rows. Those bands passed a lower form, which was relaxed as a further place, without shaken copies. Its band was split there, and the parts were relaxed again. The values in r²SCAN, PBEsol, LDA and HSE06 are single points on the main method's structures, stretched to each one's own lattice, which tend to agree better than separate relaxations would. Our DFT code's energies are on a shifted 2×2×1 k-mesh, at a cutoff of 540 eV (510 in HSE06). Its search for lower electronic states was on for each of those points, which were closed shells, without spin.", "numerical_checks": "For 55 cases in AlN, GaN and ZnO, a cell of 1.5 or 2 times the area, with longer columns, changed 54 bindings by 0.012 eV on average (7% of their mean size, and 0.15 eV at most, though some under 0.04 eV rose by half or more), and one by 0.22 eV, or 46% (GaN's N vacancy with a charge of +3, which took another form in the wider cell). But the barrier through the defect, less the clean wall's, fell in 46 of the 47 that have one, on average by about 100% of its mean size, and in nine enough to change its sign. For three defects in PbTiO₃, at 2.25 times the area, those two changes were 27% and 87%. For six at HfO₂'s Pbca wall, at twice the area, they were 7% and 104%, and for a charged vacancy the second changed sign. At another of HfO₂'s (010) walls three bindings fell by 8 to 38%, most for a charged vacancy that had held the wall partway through a step. So barriers, and such bindings, hold only for the cell that is named. Other walls of fluorites, and the niobates, hadn't been compared so. In 16 cases VASP's bindings on the same structures differed by 4% on average. Three times as many shaken copies changed none of 15 defects in AlN, HfO₂ and PbTiO₃ by over 1 meV, but shakes can miss a lower form altogether. Only fluorites can have had such starts, and the method says if they did. ", "lab_check": "No measured wall energy, barrier or binding energy was found for HfO₂ or ZrO₂, so these values are unchecked. Of the first twelve 180° walls calculated in Hf₀.₅Zr₀.₅O₂, the main method's lowest is the one that is locally Pbca, which is the one that has been imaged (PMC8814215). That is a weak test, since earlier calculations agree. A preprint's line scans find more La at two of HfO₂'s walls than in the domains (arXiv:2603.15041), and our mark, set beforehand, was that La paired with a vacancy binds by over 0.05 eV at more than half of the walls. It does so at four of the six that were calculated, one of them by only 0.07 eV, and the other two give no binding, since the vacancy hops. That too is weak, as it tests only a sign, and our rule for telling a hop was settled after those runs.", "doubts": ["Some of these results are doubtful; see the notes after them."], "frame": "The wall lies in the xy plane, with the domain A above it and B below, and a step moves it upwards, so that B grows. From the non-polar parent, A's cations are shifted against its anions towards +x, and B's towards −x, and at a 90° wall both towards +z as well. A row is a line of atoms along x.", "clean_wall's_barrier_eV": {"r²SCAN+rVV10": 0.743, "r²SCAN": 0.774, "PBEsol": 0.729, "LDA": 0.766, "HSE06": 0.849}, "in_r²SCAN+rVV10": {"clean_wall_energy_mJ_per_m2": -31, "single_domain": {"lattice_Å": {"a": 5.251, "b": 5.039, "c": 5.063}, "change_of_polarisation_as_the_wall_passes_by_Berry_phases_µC_per_cm2": 134.4}, "deep_in_A": {"note": "The defect has left its named site here."}, "deep_in_B": {"Sr in place of Hf": {"distances_to_the_nearest_counter_ions_Å": [2.38, 2.41, 2.46, 2.46, 2.51, 2.52, 2.53, 2.56], "Bader_charge": 1.59}, "a vacancy of O": {"distances_of_the_nearest_counter_ions_from_the_empty_site_Å": [2.08, 2.25, 2.33, 3.26]}, "from_the_first_part_to_the_second_Å": [-3.09, 0.61, -0.82], "furthest_move_of_a_host_atom": "O, by 1.56 Å"}, "at_the_lowest_of_the_wall's_places": {"Sr in place of Hf": {"distances_to_the_nearest_counter_ions_Å": [2.38, 2.41, 2.44, 2.47, 2.51, 2.53, 2.54, 2.58], "Bader_charge": 1.6}, "a vacancy of O": {"distances_of_the_nearest_counter_ions_from_the_empty_site_Å": [2.07, 2.25, 2.33, 3.24]}, "from_the_first_part_to_the_second_Å": [-3.08, 0.59, -0.81], "furthest_move_of_a_host_atom": "O, by 1.60 Å"}}, "from_the_last_filled_level_to_the_first_empty_one_on_the_k-mesh_deep_in_A_deep_in_B_and_at_the_lowest_place_eV": {"r²SCAN+rVV10": [4.17, 4.08, 4.05], "HSE06": [5.29, 5.22, 5.19], "with_the_walls_and_no_defect": {"r²SCAN+rVV10": 4.6, "HSE06": 5.72}}, "structure_in_r²SCAN+rVV10": {"about": "The atoms within 3.9 Å of the first-named part of the defect at the lowest of the wall's places, in Å from it.", "atoms": ["Sr 0.000 0.000 0.000", "O 1.468 -1.346 1.300", "O -1.145 -1.648 1.329", "O 1.352 1.644 -1.185", "O -1.254 1.329 1.658", "O -1.981 1.101 -1.073", "O 1.323 -1.662 -1.373", "O 1.460 1.317 1.604", "O -1.469 -1.584 -1.404", "Zr -2.334 -0.262 2.516", "Zr -2.374 -0.165 -2.596", "Zr -2.409 2.576 0.203", "Zr 2.757 2.325 0.232", "Hf -0.050 -2.598 -2.529", "Hf 0.200 -2.603 2.537", "O -0.503 -0.778 3.525", "Hf 0.171 2.653 2.570", "Zr 2.650 -0.236 2.591", "Zr 2.662 -0.298 -2.573", "Zr -2.306 -2.926 0.232", "Zr 2.654 -2.675 0.203", "Hf 0.269 2.780 -2.551", "O -1.055 1.214 -3.539"]}, "notes_on_the_results": {"doubts": ["Deep in B the defect shifted 2 of the rows beside it by over a third of a reversal.", "In 4 of the 11 states, which are marked below, an atom has entered the vacancy's cage of counter-ions or gone over halfway to its site, or lies over 1.8 Å off the clean wall's path, or the vacancy's layer has mostly reversed by the other route, which amounts to a hop with the wall a step from where it's said to be. Their energies include that hop, so no binding, barrier or difference between the domains is given that would rest on them.", "In 3 of the 7 relaxed structures, which are marked below, a host atom lies over 1 Å from its place in the clean cell, so the defect has changed its form there. Any value that rests on them includes that change, which in so narrow a cell can take in a whole layer of oxygen. Such a layer can be half reversed, so the wall's stated distances are then only nominal, a lower form at one place may have been refused as another's, and one step's barrier isn't like for like with other defects'."]}, "run_times": ["r²SCAN+rVV10 relaxation of the unit cell in our DFT code, with starts or steps proposed by the learned potential PET-MAD, and its Berry phases (12 atoms): 55 s on 8 vCPUs (AMD EPYC).", "r²SCAN+rVV10 relaxations and elastic bands of a clean wall in our DFT code, with starts or steps proposed by the learned potential PET-MAD (84 atoms): 2,424 s on 8 vCPUs (AMD EPYC).", "r²SCAN+rVV10 single points in our DFT code, with a search for lower electronic states (84 atoms): 437 s on 8 vCPUs (AMD EPYC).", "r²SCAN+rVV10 relaxations and elastic bands of the clean wall in the defect's cell, in our DFT code, with starts or steps proposed by the learned potential PET-MAD (168 atoms): 2,375 s on 16 vCPUs (AMD EPYC).", "r²SCAN+rVV10 relaxations of the defect with the wall at one place, in our DFT code, with starts or steps proposed by the learned potential PET-MAD, 7 runs (167 atoms): 102 to 668 s each on 16 vCPUs (AMD EPYC, AMD EPYC 9R45, Intel Xeon, Intel Xeon 6975P-C).", "r²SCAN+rVV10 relaxations in our DFT code, where the defect's forms at the wall's places differed, from each other's, 3 runs (167 atoms): 365 to 1,011 s each on 16 vCPUs (AMD EPYC, Intel Xeon).", "a search by the learned potential PET-MAD for forms of the defect with one anion moved far, and r²SCAN+rVV10 relaxations in our DFT code of any low ones, 6 runs (167 atoms): 268 to 541 s each on 16 vCPUs (AMD EPYC, Intel Xeon, Intel Xeon Platinum 8488C).", "r²SCAN+rVV10 elastic bands of one step of the wall, in our DFT code, with starts or steps proposed by the learned potential PET-MAD, 3 runs (167 atoms): 1,404 to 4,800 s each on 16 vCPUs (AMD EPYC).", "r²SCAN+rVV10 elastic band in our DFT code, repeated with more images, with starts or steps proposed by the learned potential PET-MAD, 2 runs (167 atoms): 772 to 774 s each on 16 vCPUs (AMD EPYC, Intel Xeon).", "r²SCAN+rVV10 single points in our DFT code, with a search for lower electronic states, 2 runs (167 to 168 atoms): 890 to 1,434 s each on 16 vCPUs (AMD EPYC, Intel Xeon).", "r²SCAN relaxation of the unit cell in our DFT code, with starts or steps proposed by the learned potential PET-MAD, and its Berry phases (12 atoms): 61 s on 8 vCPUs (AMD EPYC).", "r²SCAN single points in our DFT code, with a search for lower electronic states, 2 runs (167 to 168 atoms): 510 to 1,357 s each on 16 vCPUs (AMD EPYC).", "PBEsol relaxation of the unit cell in our DFT code, with starts or steps proposed by the learned potential PET-MAD, and its Berry phases (12 atoms): 62 s on 8 vCPUs (AMD EPYC).", "PBEsol single points in our DFT code, with a search for lower electronic states, 2 runs (167 to 168 atoms): 117 to 457 s each on 16 vCPUs (AMD EPYC).", "LDA relaxation of the unit cell in our DFT code, with starts or steps proposed by the learned potential PET-MAD, and its Berry phases (12 atoms): 55 s on 8 vCPUs (AMD EPYC).", "LDA single points in our DFT code, with a search for lower electronic states, 2 runs (167 to 168 atoms): 130 to 332 s each on 16 vCPUs (AMD EPYC).", "HSE06 relaxation of the unit cell in our DFT code, with starts or steps proposed by the learned potential PET-MAD (12 atoms): 60 s on 8 vCPUs (AMD EPYC).", "HSE06 single points in our DFT code, with a search for lower electronic states (168 atoms): 93 s on one H200.", "HSE06 single points in our DFT code, with a search for lower electronic states (167 atoms): 186 s on one H100."]}